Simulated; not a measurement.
{"formula": "NiPd4Pt", "space_group": "P2/m", "property": "magnetic moments under pressure", "method": {"name": "r²SCAN, from cells of slightly less and more volume with the shape and atoms relaxed, at 0 K", "program": "dft", "known_error": "In our tests of r²SCAN on three strongly magnetic metals, the net moment's fall with pressure was within 12% of the measured one in two of them, but three times too small in YFe₂, and in 29 crystals whose d ln m/d ln V was 1 or more, another meta-GGA found no magnetic order in half, and typically differed by a factor of two in the rest."}, "notes": ["The values leave out spin–orbit coupling.", "The remaining notes are on the crystal's structure and ground state.", "r²SCAN can give a metal moments that are too large, or that the real one lacks, and can choose the wrong order."], "caution": "Some of these results are doubtful; see the notes after them.", "structure": {"cell": {"a": 4.739, "b": 2.751, "c": 6.659, "beta": 90.49}, "sites": [["Ni", "1a", 0, 0, 0], ["Pd", "2m", 0.3318, 0, 0.6692], ["Pd", "2n", 0.1611, 0.5, 0.3235], ["Pt", "1e", 0.5, 0.5, 0]], "relaxed_in": "r²SCAN", "starting_structure": "a calculated one from the Alexandria database"}, "values": {"log_moment_slope_with_log_volume": 0.74, "hydrostatic_bulk_modulus_GPa": 191}, "ground_state": {"method": "r²SCAN", "program": "dft", "energy_above_hull_meV_per_atom": 26, "magnetic_order": "ferromagnetic"}, "notes_on_the_results": {"notes": ["With 2% less and more volume (steps of 0.02 in ln V), and the shape and atoms relaxed, in the same magnetic order, the pressure changes by +4.03 and −3.59 GPa, which is a bulk modulus of 191 GPa. Each 1% of volume changes a by 0.35%, b by 0.34% and c by 0.30%, and the angles too.", "The integral of the spin density's size, which is 0.52 μB per atom, changes by −1.50% when squeezed and by +1.48% when stretched, so d ln m/d ln V is 0.74. The net moment changes by −0.040 and +0.039 μB per formula unit.", "Its elastic constants didn't settle whether the structure is mechanically stable, and these results are for it with its symmetry kept."]}, "run_times": {"this_property": ["r²SCAN relaxation in a fixed cell, 9 runs (6 atoms, 972 k-points, spin-polarised): from 39 s (2 steps) to 95 s (3 steps) on 16 vCPUs (Intel Xeon), summing to 10 min."]}}